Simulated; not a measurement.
{"formula": "In2GeTe6", "space_group": "C2/c", "property": "large polarons", "method": {"name": "r²SCAN+rVV10, by Fröhlich's model and Feynman's solution of it, from the band masses, the Born charges and the vibrations at Γ, with the response to a field in r²SCAN", "program": "dft", "known_error": "In our tests on six simple semiconductors and halides, the electrons' coupling lay within 20% of the value that follows from measurements in five (listed by Devreese, arXiv:cond-mat/0004497) and was half of it in CuCl (whose measured phonon we took from memory), and holes, edges of d or f bands and compounds of Pb, Bi or Po weren't tested."}, "notes": ["Spin–orbit coupling is left out. Where an edge is made of the levels of In or Te, other than s levels, it can change that carrier's mass severalfold, and the other values change with the mass.", "Masses are in electron masses, at the polar phonons' energy from each band edge, and α is the Fröhlich coupling. The model leaves out short-range forces, which can trap a carrier whatever its α.", "Here k is in the reciprocal vectors of the cell that is given.", "The remaining notes are on the crystal's structure and ground state.", "Without spin–orbit coupling, a narrow gap in r²SCAN+rVV10 of a compound of Sb, Te, Hg or Tl can be too wide as well as too narrow."], "caution": "Some of these results are doubtful; see the notes after them.", "values": {"electron_frohlich_coupling": null, "electron_polaron_binding_meV": null, "electron_polaron_mass_m_e": null, "hole_frohlich_coupling": null, "hole_polaron_binding_meV": null, "hole_polaron_mass_m_e": null, "mean_longitudinal_polar_phonon_meV": null}, "structure": {"cell": {"a": 14.448, "b": 13.701, "c": 7.856, "beta": 119.39}, "sites": [["In", "8f", 0.2032, 0.1089, 0.453], ["Ge", "4e", 0, 0.3569, 0.25], ["Te", "8f", 0.082, 0.058, 0.6351], ["Te", "8f", 0.12, 0.4497, 0.5709], ["Te", "8f", 0.1386, 0.2649, 0.1845]], "relaxed_in": "r²SCAN+rVV10", "starting_structure": "a calculated one from the Alexandria database"}, "ground_state": {"method": "r²SCAN+rVV10", "program": "dft", "energy_above_hull_meV_per_atom": 119, "magnetic_order": "none"}, "notes_on_the_results": {"notes": ["A polar vibration is so soft that the coupling depends on small errors in the forces. The lowest polar one lies at 15 cm⁻¹, and its kinetic energy is 53% Te and 47% In. Adding (2.5 meV)² to the square of each vibration's energy changes the coupling by more than our limit of 8%.", "ε∞ is 11.03 and ε₀ is 32.4, and 1/ε∞ − 1/ε₀, as a mean over directions, is 0.0593. The longitudinal polar modes that screen most lie between 3 and 23 meV. One mean stands for them only roughly. Of all this, only ε∞ counts as a value.", "Electrons, at a point near k = (0.57, 0, −0.26): the conductivity mass is 0.68, and α uses ⟨√m⟩² = 0.93. Summed over the polar modes, α is 2.86, and with a mean phonon of 7 meV the length √(ħ/2mω) is 24.0 Å. The polaron is bound by 21.2 meV, and its mass is 1.5. With the band's anisotropy, the coupling is taken to add to the polaron's mass as α = 3.64 would in a round band. By direction and band, the masses run from about 0.28 to 2.3 or more, so one mass stands for them only roughly. None of these numbers for the electrons counts as a value, since they rest on that soft vibration, and since in r²SCAN+rVV10 another valley at the zone-boundary point k = (0.5, 0.5, 0), or a flat stretch of the band, lies within 0.05 eV of their edge, and the model leaves that out.", "Holes, at a point near k = (0.71, 0, 0.14): the conductivity mass is 0.96, and α uses ⟨√m⟩² = 1.1. Summed over the polar modes, α is 2.99, and with a mean phonon of 7 meV the length √(ħ/2mω) is 22.0 Å. The polaron is bound by 21.8 meV, and its mass is 2.1. With the band's anisotropy, the coupling is taken to add to the polaron's mass as α = 3.56 would in a round band. By direction and band, the masses run from about 0.47 to 2.6 or more, so one mass stands for them only roughly. None of these numbers for the holes counts as a value, since they rest on that soft vibration.", "The lowest vibration at Γ, at 15 cm⁻¹, is too near zero to tell whether the crystal would distort.", "With so narrow a calculated gap, ε∞ and a light band's mass can be far off, and the polarons' values with them."]}, "run_times": {"this_property": ["r²SCAN+rVV10 finite-difference Γ-point phonons with their ground state, 2 runs (18 atoms): 5.0 min (36 k-points) and 19 min (144 k-points) on 16 vCPUs (AMD EPYC).", "r²SCAN DFPT permittivity and Born charges with their ground state (18 atoms, 36 k-points, 150-point k-mesh for the density and further k-points of its own for the field's response): 5.7 min on 16 vCPUs (AMD EPYC).", "r²SCAN+rVV10 single point with band energies, 8 runs (18 atoms, 36 k-points): from 11 s (bands at 1 k-point) to 88 s (bands at 197 k-points) on 16 vCPUs (Intel Xeon), summing to 4.9 min.", "Together these used 9.3 vCPU-hours."]}}